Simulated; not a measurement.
{"formula": "Sr3La2CoFe4O15", "space_group": "R-3m", "property": "magnetic ground state among collinear orders", "method": {"name": "r²SCAN+U (U = 2.3 eV on Co and 2.5 eV on Fe)", "program": "dft", "known_error": "On oxides and halides with a U in our tests, it told rightly whether a magnet has a net moment or is an antiferromagnet in 158 of 184, missed measured ordered moments by 0.3 μB on average, and gave an order to 10 of 11 that really have none. Its competing phases and elements may have used one too. Put on one zero, their energies agreed within 0.13 meV per atom in nine of ten, but about one magnetic run in fifty ended in another state."}, "notes": ["The moments are spins alone, and a site's is that within a sphere whose radius is about 0.4 of its atom's shortest bond.", "A label such as Fe1 counts that element's sites, in the structure's order.", "The polarisation is averaged over about 0.1 eV."], "caution": "Some of these results are doubtful; see the notes after them.", "structure": {"cell": {"a": 5.464, "c": 33.501}, "sites": [["Sr", "3a", 0, 0, 0], ["Sr", "6c", 0, 0, 0.1989], ["La", "6c", 0, 0, 0.4019], ["Co", "3b", 0, 0, 0.5], ["Fe", "6c", 0, 0, 0.1012], ["Fe", "6c", 0, 0, 0.3], ["O", "9e", 0.5, 0, 0], ["O", "18h", 0.1629, 0.8371, 0.5347], ["O", "18h", 0.1665, 0.8335, 0.733]], "relaxed_in": "r²SCAN+U (U = 2.3 eV on Co and 2.5 eV on Fe)", "starting_structure": "a calculated one from the Materials Project"}, "values": {"magnetic_order": "ferromagnetic", "kind_of_order_is_decided_in_this_method": true, "net_moment_μB_per_formula_unit": 19.0, "magnetisation_T": 0.77, "site_moments_μB": {"Co": 1.86, "Fe1": 3.64, "Fe2": 3.62, "O1": 0.09, "O2": 0.04, "O3": 0.09}, "spin_polarisation_at_fermi_level_percent": 100, "whole_band_gap_of_the_insulating_spin_eV": 1.54, "list_of_orders": [{"order": "parallel spins", "energy_meV_per_magnetic_atom": 0}, {"order": "spins opposed in 1/6 of the Co–Fe1 pairs at 3.84 Å, 1/6 of the Fe2–Fe2 pairs at 3.87 Å and 1/6 of the Fe1–Fe2 pairs at 3.89 Å", "energy_meV_per_magnetic_atom": 19.0}, {"order": "spins opposed in none of the Co–Fe1 pairs at 3.84 Å, all of the Fe2–Fe2 pairs at 3.87 Å and none of the Fe1–Fe2 pairs at 3.89 Å", "energy_meV_per_magnetic_atom": 31}]}, "ground_state": {"method": "r²SCAN+U", "program": "dft", "energy_above_hull_meV_per_atom": 8}, "notes_on_the_results": {"notes": ["By their coarse meshes of k-points, the list's energies can be several meV off.", "The pairs that O bridges at over 140° are Co–O–Fe at 3.84 Å (176°); and Fe–O–Fe at 3.87 Å (180°) and 3.89 Å (179°).", "This is the lowest state found from 20 collinear starts. The list's distances and energies, per Co or Fe atom, are from rougher runs with fewer k-points, on the structure relaxed from parallel spins. With the two compared states relaxed and with the full k-points, the best other state lies 17.4 meV per Co or Fe atom higher. The list leaves out further states, from +50 up.", "The Co and Fe ions lie on a symmetry axis and, by a rough count from the net moment, may have their d level partly filled, and no run started from a Jahn–Teller distortion that alternates from ion to ion. So r²SCAN+U could have missed a gap that needs such a distortion, or an order of the orbitals or charges.", "The electrons with a U may settle in several states, and this is the lowest that a search found in this cell. A run that starts from free atoms' orbitals, with high parallel spins, ends instead in another metallic state. That lies 21 meV per atom above the lowest state that a search of the orbitals finds, with both on a starting guess that a learned potential had relaxed and DFT hadn't.", "It is a half-metal, with its gap in the minority spin.", "The crystal comes out as a metal with its U, which suits insulators: a U favours moments, and an order of charges or orbitals that would open a gap can be missed."]}}